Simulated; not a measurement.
{"material": "amorphous SiO₂/largely crystalline HfO₂ with an oxide layer of 75% Mo and 25% Dy", "family": "dipole layers between amorphous silica and largely crystalline hafnia", "design": {"dopant": "Mo", "codopant": "Dy", "share": 25}, "added_cations_1e14_per_cm2": {"Dy": 1.81, "Mo": 5.44}, "method": "Learned potentials made this structure. NEP89 quenched the two films, and PET-MAD relaxed them, and then, with every mass set to 25 u, melted the middle of the stack at 5000 K, held it at 3200 K for 4.5 ps, cooled it to 1400 K in 9 ps and then to 100 K, and relaxed it. r²SCAN in our DFT code at 500 eV (PAW, Γ point, dipole correction) then relaxed it for up to 12 steps, towards 0.12 eV/Å. Atoms tagged 0 stayed where the potentials put them, and those tagged 2 moved as one body. The undoped stacks' and crystalline oxides' values were calculated beforehand in our DFT code, with the same PAW files. A threshold shift is the vacuum step of a blank, which is the same stack with a layer of HfO₂, less this stack's. The learned potential is poor for open 4f shells, so it melted Y in place of Dy, and only the DFT relaxation tells the two apart. There Dy is trivalent, with its 4f electrons held in the core, so their levels are left out of the gap.", "check_against_measurements": "This method missed its check: for six elements, differences between mean shifts were 0.32 V off, where 0.25 was allowed and predicting no change gives 0.44. That supports a large change's direction, and not its size. The other quantities are unchecked. Measured with Dy alone, in other stacks: about −0.25 V from a 1 nm cap, of which an unknown share reached the interface (Van Elshocht et al., Journal of Vacuum Science and Technology B 27, 209, 2009). No measured shift was compared for Mo.", "limits": "There is no silicon channel, gate metal or fixed charge, and the layer was put at the interface by hand. The potentials have no explicit long-range electrostatics. PET-MAD's energies favour large dipoles more than r²SCAN's do, so it probably exaggerates differences between layers. The slab's free faces can set its gap. The melt's height is fixed by an assumed volume for each oxide, which the added thickness mostly repeats.", "note": "This is one small glass. Its step scatters from glass to glass by 0.6 to 1.2 V, depending on the layer, so only the mean of many is a prediction. A state's shares are as our DFT code divides it among the atoms, and another division would give other shares.", "caution": "Some of these results are doubtful; see the notes after them.", "zero_of_the_shifts": "The blank only adds HfO₂ to HfO₂, which should shift nothing, yet its vacuum step lies 0.26 ± 0.05 V from that of the stack with no layer, for an unknown cause. So the zero of these shifts is unsure by about that much, and those from the blank were mostly more negative than the measured ones. This layer's mean shift is negative from the blank and positive from the stack with no layer, so the calculation doesn't show which way it moves a threshold.", "threshold_shift_of_all_cells_V": {"mean": -0.153, "standard_error": 0.077, "cells": 123, "mean_from_the_stack_with_no_layer": 0.105}, "r2SCAN": {"vacuum_step_hafnia_less_silica_eV": -1.561, "slab_gap_eV": 2.88, "highest_filled_state_shares": {"Si": 0.0, "O": 0.96, "Hf": 0.02, "Mo": 0.01, "Dy": 0.01}, "lowest_empty_state_shares": {"Si": 0.0, "O": 0.39, "Hf": 0.01, "Mo": 0.6, "Dy": 0.0}, "threshold_shift_V": 0.017, "largest_force_left_eV_per_angstrom": 0.295, "dopants": {"Dy": {"effective_coordination_number": 5.8, "oxygen_bond_angstrom": 2.271, "share_of_its_oxygens_on_Si": 0.31, "share_of_its_oxygens_on_Hf": 0.31}, "Mo": {"effective_coordination_number": 3.81, "oxygen_bond_angstrom": 1.784, "share_of_its_oxygens_on_Si": 0.08, "share_of_its_oxygens_on_Hf": 0.38}}, "Si_O_Si_bridges": 46, "oxygens_on_one_Si": 4, "O_O_bonds": 0}, "structure_from_the_learned_potentials": {"cell_angstrom": [10.5, 10.5, 30.0], "elements": "Si O Si Si Si O O O O Si O O Si O O O O O Si O O Si O O Si Si O Si O Si O O O O Si O O Si O Si O O O Si Si O Si Si Si O Si O O O Si O O O O O O O O Si O O O O O Si O O Hf O Hf O O O O O O Hf O O O Hf Hf O Hf O O Hf Hf Hf O O Hf O Hf O O Hf Hf Hf O Hf O O O Hf O O Hf Hf Hf O O O O O O Hf O O Hf O O O O O O O O O O Hf O O Hf Hf O O O O O O O O Mo O O Mo O Mo O O Mo Dy O O Mo O Dy O O O O O O O Mo O O", "tags": "00001001110001000001110011011001110110111000011011000011100110111100100022121212221221212222211121112112212222112212212112211122222111111211111111111111111111111111111111111", "positions_angstrom": [[8.664, 9.329, 6.096], [10.185, 8.838, 6.035], [7.684, 6.596, 5.949], [7.259, 2.282, 8.375], [8.955, 8.448, 11.019], [2.057, 10.131, 6.017], [5.978, 1.662, 7.582], [2.558, 5.769, 11.24], [7.526, 7.759, 15.1], [2.78, 2.368, 8.941], [9.453, 3.037, 5.103], [3.985, 9.291, 7.493], [4.941, 5.082, 6.123], [10.243, 0.03, 9.216], [10.035, 4.465, 7.352], [1.264, 8.725, 8.081], [8.048, 9.364, 7.616], [1.68, 3.224, 8.149], [7.469, 8.053, 8.416], [3.654, 9.966, 12.405], [3.555, 7.322, 9.324], [2.057, 9.981, 12.258], [6.226, 5.941, 5.606], [8.746, 0.332, 5.486], [5.225, 4.37, 9.065], [3.895, 6.476, 10.686], [8.416, 2.32, 7.26], [9.221, 0.783, 10.242], [4.137, 3.184, 9.193], [5.539, 1.998, 6.036], [4.389, 0.881, 5.765], [0.154, 5.989, 12.337], [10.302, 8.088, 10.211], [7.873, 1.365, 9.576], [3.386, 0.126, 6.807], [2.162, 1.935, 10.346], [0.519, 4.957, 9.82], [2.026, 5.938, 5.97], [8.846, 10.08, 11.34], [4.842, 9.119, 11.674], [6.718, 3.693, 8.99], [6.88, 1.986, 5.113], [7.811, 8.13, 5.348], [4.512, 8.522, 8.794], [0.859, 4.606, 8.266], [10.035, 1.951, 10.987], [1.071, 2.137, 11.513], [1.22, 8.806, 6.46], [1.092, 5.113, 11.354], [5.03, 5.356, 10.326], [9.922, 4.499, 5.723], [8.8, 5.603, 5.327], [1.813, 5.718, 7.571], [5.887, 7.891, 8.275], [9.716, 6.674, 13.458], [1.186, 3.648, 12.053], [6.215, 9.423, 12.395], [4.932, 5.23, 7.726], [3.539, 5.602, 5.504], [1.779, 9.59, 10.676], [1.41, 0.956, 12.559], [0.9, 5.006, 5.206], [4.829, 9.493, 10.064], [0.72, 9.241, 9.507], [7.782, 8.024, 10.003], [8.905, 7.861, 12.545], [4.967, 3.49, 5.812], [1.839, 7.519, 5.717], [3.231, 8.361, 17.573], [8.409, 1.913, 5.689], [7.998, 6.759, 7.564], [3.024, 1.074, 8.05], [6.208, 5.275, 23.372], [7.319, 3.525, 23.081], [4.424, 10.455, 20.71], [10.041, 0.022, 22.884], [3.172, 3.477, 19.278], [7.65, 1.776, 24.895], [5.848, 5.958, 13.925], [4.841, 1.772, 24.847], [10.04, 3.518, 22.879], [3.543, 0.022, 24.47], [0.966, 6.896, 19.126], [2.071, 0.021, 23.078], [7.321, 0.027, 23.082], [1.827, 8.974, 19.092], [0.956, 1.772, 23.36], [8.812, 7.417, 18.985], [0.958, 8.772, 23.363], [2.399, 8.773, 24.893], [2.398, 1.775, 24.886], [8.796, 3.522, 24.468], [0.958, 5.271, 23.361], [9.746, 3.541, 20.809], [0.652, 3.625, 19.38], [5.816, 0.083, 19.21], [6.208, 8.776, 23.37], [5.899, 5.235, 21.279], [9.945, 7.113, 20.697], [7.679, 1.69, 13.77], [4.792, 0.025, 22.887], [4.687, 6.906, 20.799], [2.02, 5.149, 19.723], [8.795, 0.024, 24.47], [7.652, 5.273, 24.897], [1.946, 1.788, 19.56], [10.093, 1.773, 24.84], [4.842, 5.274, 24.846], [2.07, 7.022, 23.079], [6.205, 1.775, 23.37], [5.934, 1.789, 21.148], [6.153, 3.663, 19.282], [3.544, 7.021, 24.471], [3.541, 3.522, 24.47], [9.752, 0.038, 20.774], [10.038, 7.021, 22.88], [4.842, 8.772, 24.843], [2.497, 5.951, 16.375], [2.399, 5.272, 24.892], [9.747, 10.163, 14.85], [8.623, 1.862, 20.983], [8.798, 7.022, 24.471], [7.652, 8.778, 24.897], [0.676, 1.784, 21.207], [4.648, 3.528, 20.769], [3.357, 5.276, 21.188], [4.79, 7.023, 22.887], [10.094, 5.27, 24.836], [4.79, 3.522, 22.888], [2.071, 3.524, 23.075], [10.094, 8.768, 24.839], [6.177, 6.967, 19.387], [0.582, 0.07, 19.268], [5.89, 8.789, 21.202], [3.065, 0.136, 19.138], [7.28, 8.77, 19.596], [0.636, 5.325, 21.263], [7.32, 7.026, 23.087], [7.171, 1.787, 19.471], [7.298, 5.354, 19.014], [6.665, 8.808, 17.581], [8.679, 8.752, 21.116], [10.395, 7.326, 14.786], [0.725, 8.753, 21.061], [6.929, 0.063, 15.54], [6.676, 1.705, 17.376], [3.425, 1.728, 21.041], [1.35, 8.967, 13.322], [0.749, 9.349, 15.16], [8.739, 3.173, 18.788], [3.749, 6.09, 18.912], [10.104, 3.043, 17.405], [3.406, 8.538, 20.459], [6.008, 10.4, 17.099], [8.613, 5.641, 14.061], [0.655, 8.676, 16.952], [7.032, 6.056, 15.103], [9.904, 6.811, 17.02], [8.695, 5.275, 20.491], [5.343, 6.472, 16.409], [6.892, 2.246, 15.254], [1.893, 0.042, 15.429], [7.796, 9.844, 13.673], [9.106, 2.324, 16.201], [4.47, 7.522, 11.761], [8.33, 0.037, 19.273], [5.246, 2.128, 14.925], [7.866, 5.753, 17.15], [4.408, 10.352, 16.628], [1.043, 2.025, 17.519], [3.778, 6.726, 17.185], [0.052, 4.678, 16.91], [7.051, 4.022, 15.41]]}, "structure_after_r2SCAN": {"cell_angstrom": [10.5, 10.5, 30.0], "elements": "Si O Si Si Si O O O O Si O O Si O O O O O Si O O Si O O Si Si O Si O Si O O O O Si O O Si O Si O O O Si Si O Si Si Si O Si O O O Si O O O O O O O O Si O O O O O Si O O Hf O Hf O O O O O O Hf O O O Hf Hf O Hf O O Hf Hf Hf O O Hf O Hf O O Hf Hf Hf O Hf O O O Hf O O Hf Hf Hf O O O O O O Hf O O Hf O O O O O O O O O O Hf O O Hf Hf O O O O O O O O Mo O O Mo O Mo O O Mo Dy O O Mo O Dy O O O O O O O Mo O O", "tags": "00001001110001000001110011011001110110111000011011000011100110111100100022121212221221212222211121112112212222112212212112211122222111111211111111111111111111111111111111111", "positions_angstrom": [[8.664, 9.329, 6.096], [10.185, 8.838, 6.035], [7.684, 6.596, 5.949], [7.259, 2.282, 8.375], [8.972, 8.451, 10.959], [2.057, 10.131, 6.017], [5.978, 1.662, 7.582], [2.59, 5.695, 11.183], [7.714, 7.7, 15.14], [2.791, 2.376, 8.935], [9.453, 3.037, 5.103], [3.985, 9.291, 7.493], [4.941, 5.082, 6.123], [10.264, 0.064, 9.177], [10.035, 4.465, 7.352], [1.264, 8.725, 8.081], [8.048, 9.364, 7.616], [1.68, 3.224, 8.149], [7.469, 8.053, 8.416], [3.7, 10.071, 12.357], [3.549, 7.321, 9.299], [2.109, 10.042, 12.197], [6.226, 5.941, 5.606], [8.746, 0.332, 5.486], [5.234, 4.38, 9.066], [3.89, 6.478, 10.66], [8.416, 2.32, 7.26], [9.238, 0.806, 10.201], [4.141, 3.198, 9.202], [5.539, 1.998, 6.036], [4.389, 0.881, 5.765], [0.181, 6.033, 12.237], [10.328, 8.118, 10.177], [7.87, 1.362, 9.569], [3.386, 0.126, 6.807], [2.167, 1.959, 10.343], [0.502, 4.944, 9.808], [2.026, 5.938, 5.97], [8.864, 10.084, 11.274], [4.822, 9.134, 11.64], [6.722, 3.694, 8.99], [6.88, 1.986, 5.113], [7.811, 8.13, 5.348], [4.512, 8.522, 8.794], [0.859, 4.606, 8.266], [10.039, 1.969, 10.96], [1.069, 2.161, 11.498], [1.22, 8.806, 6.46], [1.107, 5.101, 11.319], [5.065, 5.395, 10.316], [9.922, 4.499, 5.723], [8.8, 5.603, 5.327], [1.813, 5.718, 7.571], [5.887, 7.891, 8.275], [9.72, 6.684, 13.341], [1.166, 3.66, 12.06], [6.222, 9.35, 12.325], [4.932, 5.23, 7.726], [3.539, 5.602, 5.504], [1.814, 9.639, 10.628], [1.409, 0.977, 12.536], [0.9, 5.006, 5.206], [4.822, 9.51, 10.039], [0.739, 9.279, 9.484], [7.785, 8.005, 9.989], [8.89, 7.864, 12.466], [4.967, 3.49, 5.812], [1.839, 7.519, 5.717], [3.011, 8.387, 17.069], [8.409, 1.913, 5.689], [7.998, 6.759, 7.564], [3.024, 1.074, 8.05], [5.894, 5.33, 22.884], [7.006, 3.58, 22.593], [4.122, 10.509, 20.218], [9.728, 0.078, 22.396], [2.869, 3.521, 18.791], [7.337, 1.831, 24.407], [6.004, 6.335, 13.477], [4.528, 1.827, 24.359], [9.726, 3.573, 22.392], [3.23, 0.077, 23.982], [0.666, 6.943, 18.696], [1.758, 0.076, 22.59], [7.008, 0.082, 22.594], [1.52, 9.03, 18.606], [0.643, 1.827, 22.873], [8.487, 7.462, 18.569], [0.644, 8.827, 22.875], [2.086, 8.828, 24.405], [2.085, 1.83, 24.398], [8.482, 3.577, 23.98], [0.644, 5.326, 22.874], [9.456, 3.571, 20.34], [0.36, 3.681, 18.909], [5.496, 0.166, 18.704], [5.895, 8.831, 22.882], [5.614, 5.296, 20.77], [9.664, 7.156, 20.236], [7.556, 1.728, 13.379], [4.478, 0.08, 22.399], [4.362, 6.968, 20.308], [1.718, 5.204, 19.22], [8.482, 0.08, 23.982], [7.339, 5.328, 24.41], [1.643, 1.831, 19.063], [9.78, 1.828, 24.352], [4.529, 5.329, 24.358], [1.757, 7.077, 22.592], [5.892, 1.83, 22.883], [5.613, 1.817, 20.676], [5.829, 3.683, 18.843], [3.231, 7.076, 23.984], [3.228, 3.577, 23.982], [9.445, 0.095, 20.295], [9.725, 7.076, 22.392], [4.528, 8.827, 24.355], [2.4, 5.983, 15.795], [2.085, 5.327, 24.404], [9.767, 10.282, 14.582], [8.307, 1.905, 20.531], [8.484, 7.078, 23.983], [7.338, 8.834, 24.409], [0.37, 1.847, 20.722], [4.317, 3.567, 20.286], [3.058, 5.331, 20.688], [4.477, 7.078, 22.399], [9.78, 5.325, 24.348], [4.477, 3.578, 22.4], [1.757, 3.579, 22.587], [9.78, 8.823, 24.351], [5.856, 7.042, 18.915], [0.282, 0.136, 18.804], [5.582, 8.865, 20.725], [2.769, 0.184, 18.638], [6.993, 8.814, 19.157], [0.356, 5.366, 20.784], [7.006, 7.081, 22.599], [6.867, 1.845, 19.008], [6.961, 5.384, 18.688], [6.389, 8.857, 17.133], [8.38, 8.812, 20.663], [10.42, 7.412, 14.595], [0.424, 8.817, 20.585], [6.917, 0.18, 15.23], [6.357, 1.816, 16.923], [3.106, 1.773, 20.551], [1.444, 8.991, 13.243], [0.722, 9.432, 14.989], [8.467, 3.205, 18.36], [3.474, 6.117, 18.402], [9.818, 3.202, 16.968], [3.122, 8.587, 19.966], [5.784, 10.457, 16.651], [8.663, 5.628, 13.968], [0.414, 8.749, 16.741], [6.949, 6.087, 14.825], [9.528, 6.903, 16.615], [8.405, 5.32, 20.093], [5.216, 6.486, 15.965], [6.697, 2.3, 14.811], [1.811, 0.136, 15.378], [7.844, 9.903, 13.478], [8.806, 2.566, 15.724], [4.339, 7.573, 11.743], [8.012, 0.084, 18.801], [5.08, 2.081, 14.414], [7.627, 5.606, 16.854], [4.287, 10.321, 15.939], [0.697, 2.112, 17.041], [3.604, 6.768, 16.683], [-0.139, 4.827, 16.543], [6.724, 4.115, 14.886]]}, "notes_on_the_results": {"known_limit": "Where our DFT code holds a lanthanide's 4f shell in the core, it uses pslibrary's PAW files with an added f projector. That projector was set by agreement with VASP, so a repeat in VASP isn't wholly independent. "}, "run_times": ["melt and quench of 2 cells with the learned potential PET-MAD, 64 runs (173 atoms): 3,286 to 8,444 s each on 4 vCPUs (AMD EPYC, Intel Xeon).", "r²SCAN relaxation in our DFT code, 126 runs (173 atoms): 131 to 970 s each on 16 vCPUs (AMD EPYC, Intel Xeon).", "HSE06 single point in our DFT code, 4 runs (173 atoms): 811 to 1,374 s each on 16 vCPUs (AMD EPYC, Intel Xeon)."]}